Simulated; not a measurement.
{"formula": "Zr2Pd2P3", "space_group": "C2/m", "property": "plasma frequency and Fermi velocity", "method": {"name": "r²SCAN", "program": "The DFT code and BoltzTraP2 26.3.1", "known_error": "In our tests on 28 metals, its plasma frequencies missed the measured ones by 13% in the median and were mostly too high, most of all in the magnets Fe and FeSn, at 1.7 and 2.6 times the measured."}, "notes": ["BoltzTraP2 interpolated the bands from 1909 irreducible k-points. The sums over the Fermi surface are at 300 K, without spin–orbit coupling. The plasma frequency is Drude's, unscreened. All electrons are taken to have one mean free path λ, which isn't calculated. Correlations that make electrons heavier are left out."], "values": {"plasma_frequency_eV": 2.62, "rms_fermi_velocity_1e5_m_per_s": 4.13, "resistivity_times_mean_free_path_1e-16_ohm_m2": 31.6, "lowest_plasma_frequency_eV": 2.29, "highest_plasma_frequency_eV": 3.08, "resistivity_times_mean_free_path_along_best_axis_1e-16_ohm_m2": 23.2, "resistivity_times_mean_free_path_along_worst_axis_1e-16_ohm_m2": 39.6}, "structure": {"cell": {"a": 13.918, "b": 3.786, "c": 10.737, "beta": 123.82}, "sites": [["Zr", "4i", 0.1081, 0, 0.4539], ["Zr", "4i", 0.2405, 0, 0.8448], ["Pd", "4i", 0.0905, 0, 0.1661], ["Pd", "4i", 0.4469, 0, 0.1953], ["P", "4i", 0.1248, 0, 0.974], ["P", "4i", 0.3277, 0, 0.6723], ["P", "4i", 0.4121, 0, 0.3821]], "relaxed_in": "r²SCAN", "starting_structure": "a calculated one from the Alexandria database"}, "ground_state": {"method": "r²SCAN", "program": "dft", "energy_above_hull_meV_per_atom": 38, "magnetic_order": "none"}, "notes_on_the_results": {"notes": ["The plasma frequency is 3.08 eV at 14° from the normal to the ab plane, 2.41 at 14° from a and 2.29 along b, with a root mean square of 2.62. On their own k-mesh, these sums have 0.26 states per eV and atom at the Fermi level.", "The resistivity times λ is 23.2 × 10⁻¹⁶ Ω m² at 14° from the normal to the ab plane, 37.7 at 14° from a and 39.6 along b, with a harmonic mean of 31.6."]}, "run_times": {"this_property": ["r²SCAN single point with band energies, 8 runs (14 atoms, 225 k-points): from 16 s (bands at 111 k-points) to 38 s (bands at 955 k-points) on 16 vCPUs (AMD EPYC), summing to 3.6 min.", "BoltzTraP2, band interpolation and Boltzmann transport, 4 runs (14 atoms, 5 bands): from 3 s (263 irreducible k-points) to 25 s (1,909 irreducible k-points) on 4 vCPUs (AMD EPYC), summing to 37 s.", "Together these used 60 vCPU-minutes."]}}